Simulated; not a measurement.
{"formula": "Sr6Pt11Sn12", "space_group": "Ibam", "property": "Bader charges", "method": {"name": "r²SCAN, with Bader's analysis of the density", "program": "our DFT code", "known_error": "In our tests on over 100 crystals, our DFT code's and VASP's mean charges of an element differed by 0.01 e in the median, and by about 0.3 e at most, in perchlorates, where our DFT code's match a calculation with all the electrons."}, "notes": ["Sites are numbered by element in the order of the structure's list, and are given only where an element's atoms differ by 0.05 e or more.", "A Bader charge is not an oxidation state: in a salt it's usually smaller, and in an alloy it also counts how the atoms share the space.", "Our own script averages the atoms' charges, and gives any maximum of the density on a bond between two like atoms of a non-metal or metalloid to those atoms.", "Electrons between the atoms, as in an electride, count as an atom's unless the density has a maximum there.", "The values leave out spin–orbit coupling."], "values": {"mean_charges_e": {"Sr": 1.44, "Pt": -1.3, "Sn": 0.47}, "charges_of_unlike_sites_e": {"Pt1": -1.13, "Pt2": -1.14, "Pt3": -1.12, "Pt4": -1.44, "Pt5": -1.43, "Sn1": 0.49, "Sn2": 0.56, "Sn3": 0.48, "Sn4": 0.4}, "mean_basin_volumes_Å3": {"Sr": 19.0, "Pt": 27.3, "Sn": 22.3}}, "structure": {"cell": {"a": 6.658, "b": 20.738, "c": 19.756}, "sites": [["Sr", "8j", 0.2307, 0.3789, 0], ["Sr", "16k", 0.2345, 0.1224, 0.1642], ["Pt", "4a", 0, 0, 0.25], ["Pt", "8h", 0, 0, 0.1042], ["Pt", "8i", 0, 0.5, 0.0737], ["Pt", "8j", 0.2361, 0.1832, 0], ["Pt", "16k", 0.2425, 0.3157, 0.1667], ["Sn", "8g", 0, 0.2489, 0.25], ["Sn", "8j", 0.2039, 0.0535, 0], ["Sn", "16k", 0.0131, 0.2504, 0.4171], ["Sn", "16k", 0.2097, 0.4449, 0.1748]], "relaxed_in": "r²SCAN", "starting_structure": "a calculated one from the Materials Project"}, "ground_state": {"method": "r²SCAN", "program": "our DFT code", "energy_above_hull_meV_per_atom": 0, "magnetic_order": "none"}, "run_times": {"this_property": ["Our DFT code, r²SCAN single point with Bader charges (58 atoms, 81 k-points): 2.5 min on 16 vCPUs (Intel Xeon)."]}}